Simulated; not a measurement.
{"formula": "Cs4ThO4", "space_group": "C2/m", "property": "Bader charges", "method": {"name": "r²SCAN+rVV10, with Bader's analysis of the density", "program": "our DFT code", "known_error": "In our tests on over 100 crystals, our DFT code's and VASP's mean charges of an element differed by 0.01 e in the median, and by about 0.3 e at most, in perchlorates, where our DFT code's match a calculation with all the electrons."}, "notes": ["A Bader charge is not an oxidation state: in a salt it's usually smaller, and in an alloy it also counts how the atoms share the space.", "Our own script averages the atoms' charges, and gives any maximum of the density on a bond between two like atoms of a non-metal or metalloid to those atoms.", "The values leave out spin–orbit coupling.", "The remaining notes are on the crystal's structure and ground state.", "The gap in r²SCAN+rVV10 is typically 20 to 30% too narrow, by our tests.", "With spin–orbit coupling a gap in r²SCAN+rVV10 is usually too narrow, so it needn't be nearer the real one than the gap without."], "caution": "The crystal's structure or ground state is in some doubt; see the notes after the results.", "values": {"mean_charges_e": {"Cs": 0.75, "Th": 2.63, "O": -1.41}, "mean_basin_volumes_Å3": {"Cs": 34.6, "Th": 19.1, "O": 16.6}}, "structure": {"cell": {"a": 13.666, "b": 3.805, "c": 9.997, "beta": 120.59}, "sites": [["Cs", "4i", 0.2028, 0, 0.8019], ["Cs", "4i", 0.3978, 0, 0.6053], ["Th", "2a", 0, 0, 0], ["O", "4i", 0.1553, 0, 0.2449], ["O", "4i", 0.4262, 0, 0.0684]], "relaxed_in": "r²SCAN+rVV10", "starting_structure": "a calculated one from the Alexandria database"}, "ground_state": {"method": "r²SCAN+rVV10", "program": "our DFT code", "energy_above_hull_meV_per_atom": 0, "magnetic_order": "none"}, "notes_on_the_results": {"notes": ["The remaining notes are on the crystal's structure and ground state.", "The crystal's strongest bonds, judged by their lengths, formed layers before its relaxation, and now form a three-dimensional network."]}, "run_times": {"this_property": ["Our DFT code, r²SCAN+rVV10 single point with Bader charges (9 atoms, 200 k-points): 14 s on 16 vCPUs (Intel Xeon)."]}}